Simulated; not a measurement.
{"formula": "NaYbS2", "space_group": "R-3m", "property": "relaxed structure and ground state", "method": {"name": "PBE", "program": "dft", "in_general": "The crystal is relaxed with density functional theory in a plane-wave PAW code, using PBE, a GGA functional, with spin. DFT starts from a learned potential's guess (PET-MAD or PET-OMat) where that lies near the starting structure, and from the starting structure too where the guess goes far. A few collinear magnetic orders are tried wherever a moment survives, and the relaxation keeps the starting symmetry unless such an order lowers it. All this is at 0 K, for perfectly ordered crystals, without zero-point energy, spin–orbit coupling, a Hubbard U or long-range dispersion forces.", "caveats": ["The ground state's runs didn't search the filling of the open d or f shell, so a state of lower energy, perhaps with a gap, may have been missed."]}, "notes": ["Yb's 4f electrons are in the valence. Functionals often place such levels poorly, and we haven't tested PBE on them."], "caution": "Some of these results are doubtful; see the notes after them.", "structure": {"cell": {"a": 3.963, "c": 19.888}, "sites": [["Na", "3a", 0, 0, 0], ["Yb", "3b", 0, 0, 0.5], ["S", "6c", 0, 0, 0.2415]], "relaxed_in": "PBE", "starting_structure": "a measured one from the Crystallography Open Database", "before_relaxation": {"space_group": "R-3m", "cell": {"a": 3.901, "c": 19.736}, "sites": [["Na", "3a", 0, 0, 0], ["Yb", "3b", 0, 0, 0.5], ["S", "6c", 0, 0, 0.2428]]}}, "values": {"volume_Å3_per_atom": 22.54, "density_g_per_cm3": 4.79, "formation_energy_eV_per_atom": -1.571, "band_gap_eV": 0.0, "magnetic_order": "antiferromagnetic", "net_spin_moment_μB_per_formula_unit": 0.0, "largest_atomic_spin_moment_μB": 0.52}, "measured": ["Measured at 293 K: a = 3.901 Å and c = 19.736 Å (Schleid and Lissner, European Journal of Solid State and Inorganic Chemistry 30, 829, 1993; COD 4030532). The relaxed volume is 4.0% larger. In the measured cell, the relaxed fractional coordinates put every atom within 0.03 Å of its measured place."], "notes_on_the_results": {"notes": ["Relaxed NaYbS₂: space group R-3m, 4 atoms in the primitive cell, 22.54 Å³ per atom, 4.79 g/cm³", "Neighbours: Na has 6 S at 2.93 Å [NaS₆ octahedron, angles 85 to 95°]. Yb has 6 S at 2.73 Å [YbS₆ octahedron, angles 87 to 93°]. S has 3 Yb at 2.73 Å and 3 Na at 2.93 Å. The shortest Na–Na distance is 3.96 Å and Yb–Yb 3.96 Å.", "Formation energy: −1.571 eV per atom, from bcc Na (space group Im-3m), fcc Yb (space group Fm-3m) and orthorhombic S₈ (space group Fddd).", "Magnetism: undecided, since the lowest states are too close to rank with confidence. One has a net moment of 0.7 μB per formula unit, and the results here are for another, which is antiferromagnetic, with no net moment. Spins are parallel out to 6.86 Å, and opposed in all of the Yb–Yb pairs at 7.01 Å and in none at 7.93 Å. The spins form alternating (001) layers, 6.6 Å apart. The moments within atomic spheres, whose radii are about 0.4 of each atom's shortest bond and so grow with it, are Yb ±0.52, S ±0.08 μB.", "This is the lowest state found from 11 collinear starts. On the structure relaxed from parallel spins, rougher runs with fewer k-points give the states these energies in meV per Yb, by the share of Yb–Yb pairs that are opposed: this order (none at 3.96 Å, none at 6.86 Å and all at 7.01 Å), −1.9; parallel, 0; 2/3 at 3.96 Å, 2/3 at 6.86 Å and 1/3 at 7.01 Å, +2.5; 2/3 at 3.96 Å, 2/3 at 6.86 Å and 2/3 at 7.01 Å, +2.7. With the full k-points, and relaxed only where that promised a gain, this state lies 2.4 meV per Yb below parallel spins. Relaxing this order promised next to no gain, so its structure is the one to which the parallel start relaxed. The list leaves out further states, from +5.1 up.", "Band gap (PBE): none, so it is a metal. The density of states at the Fermi level, averaged over about 0.1 eV, is 1.29 per eV per atom."]}, "run_times": {"this_calculation": ["PBE single point, 17 runs: from 3 s (4 atoms, 392 k-points, light settings) to 57 s (8 atoms, 196 k-points, spin-polarised, light settings) on 4 vCPUs, summing to 4.8 min.", "PBE single point, 3 runs (spin-polarised): from 8 s (16 atoms, 128 k-points, light settings) to 12 s (8 atoms, 1,352 k-points) on 16 vCPUs (AMD EPYC), summing to 30 s.", "PBE relaxation (4 atoms, 500 k-points, spin-polarised, 6 steps): 1.7 min on 4 vCPUs (Intel Xeon).", "PBE relaxation (4 atoms, 2,704 k-points, spin-polarised, 4 steps): 25 s on 16 vCPUs (AMD EPYC).", "PBE single point with band energies (8 atoms, 1,352 k-points, bands at 140 k-points, spin-polarised): 16 s on 16 vCPUs (AMD EPYC).", "Together these used 45 vCPU-minutes."]}}